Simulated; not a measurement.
{"formula": "Mg6Pd5Cu", "space_group": "Immm", "property": "plasma frequency and Fermi velocity", "method": {"name": "r²SCAN", "program": "The DFT code and BoltzTraP2 26.3.1", "known_error": "In our tests on 28 metals, its plasma frequencies missed the measured ones by 13% in the median and were mostly too high, most of all in the magnets Fe and FeSn, at 1.7 and 2.6 times the measured."}, "notes": ["BoltzTraP2 interpolated the bands from 6344 irreducible k-points. The sums over the Fermi surface are at 300 K, without spin–orbit coupling. The plasma frequency is Drude's, unscreened. All electrons are taken to have one mean free path λ, which isn't calculated. Correlations that make electrons heavier are left out."], "structure": {"cell": {"a": 4.477, "b": 6.247, "c": 13.432}, "sites": [["Mg", "4g", 0, 0.2495, 0], ["Mg", "8l", 0, 0.2503, 0.333], ["Pd", "2b", 0, 0.5, 0.5], ["Pd", "4i", 0, 0, 0.1661], ["Pd", "4j", 0.5, 0, 0.335], ["Cu", "2c", 0.5, 0.5, 0]], "relaxed_in": "r²SCAN", "starting_structure": "a calculated one from the Alexandria database"}, "values": {"plasma_frequency_eV": 7.09, "rms_fermi_velocity_1e5_m_per_s": 9.21, "resistivity_times_mean_free_path_1e-16_ohm_m2": 9.42, "lowest_plasma_frequency_eV": 6.28, "highest_plasma_frequency_eV": 7.57, "resistivity_times_mean_free_path_along_best_axis_1e-16_ohm_m2": 8.61, "resistivity_times_mean_free_path_along_worst_axis_1e-16_ohm_m2": 10.9}, "ground_state": {"method": "r²SCAN", "program": "dft", "energy_above_hull_meV_per_atom": 14, "magnetic_order": "none"}, "notes_on_the_results": {"notes": ["The plasma frequency is 7.57 eV along a, 7.36 along c and 6.28 along b, with a root mean square of 7.09. On their own k-mesh, these sums have 0.36 states per eV and atom at the Fermi level.", "The resistivity times λ is 8.61 × 10⁻¹⁶ Ω m² along a, 9.06 along c and 10.9 along b, with a harmonic mean of 9.42.", "The remaining notes are on the crystal's structure and ground state.", "The crystal's relaxation began in space group C2/m with 12 atoms in the primitive cell, and ended within 0.03 Å of the higher symmetry of space group Immm."]}, "run_times": {"this_property": ["r²SCAN single point with band energies, 17 runs (12 atoms, 243 k-points): from 12 s (bands at 114 k-points) to 48 s (bands at 906 k-points) on 16 vCPUs, summing to 7.5 min.", "BoltzTraP2, band interpolation and Boltzmann transport, 4 runs (12 atoms): from 14 s (7 bands, 114 irreducible k-points) to 33 s (8 bands, 2,146 irreducible k-points) on 4 vCPUs, summing to 89 s.", "BoltzTraP2, band interpolation and Boltzmann transport (12 atoms, 8 bands, 6,344 irreducible k-points): 3.3 min on 32 vCPUs (AMD EPYC).", "Together these used 3.8 vCPU-hours."]}}